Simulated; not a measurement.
{"formula": "Tl2PbO4", "space_group": "Fd-3m", "property": "orbital make-up of the electronic states", "method": {"name": "r²SCAN, with Löwdin's projections of the states", "program": "our DFT code", "known_error": "In our tests on 61 crystals, our DFT code and VASP agreed within 0.05 eV on a centre and 1 point on a share nine times in ten, but another choice of orbitals often changes a share by 10 to 60% of itself, and typically moves a centre by 0.1 eV, or by 0.3 for an early metal's d and 0.7 for a metal's p."}, "notes": ["Our DFT code projects the states on free atoms' orbitals, made orthogonal by Löwdin's method, and our own script averages over energy, so counts and shares are approximate.", "A shell's centre is the mean energy of the middle 80% of its filled states, over all its element's atoms, and its marks are the means around their 10% and 90% points. Its count includes its share of the bonds, so a formally empty shell has one too.", "What a shell has below the lowest energy that is counted, as in the 2s bands of N, O and F, is left out, so its count can be short.", "Energies are from the valence-band top, and states are counted down to −12 eV, or −17 for Tl 6s and Pb 6s. A shell may have gaps between its marks, so its centre is a mean and needn't be a level. Weight in a distant band can pull a mark far out, and the centre too.", "The shares of the highest filled and the lowest empty state are means over any states that are degenerate with them. Those within 0.3 eV can differ, since a flatter band nearby can outweigh that state.", "The rest of the states lies in shells that aren't named, such as most elements' outer s, or in no orbital, as between the atoms.", "These states are calculated without spin–orbit coupling, which would split Pb 6p and Tl 6p.", "The remaining notes are on the crystal's structure and ground state.", "The gap in r²SCAN is typically 20 to 30% too narrow, by our tests."], "values": {"filled_shells": {"Tl 6s": {"electrons_per_atom": 0.8, "centre_eV": -5.95, "lower_mark_eV": -6.5, "upper_mark_eV": -4.8}, "Tl 6p": {"electrons_per_atom": 0.8, "centre_eV": -3.59, "lower_mark_eV": -6.1, "upper_mark_eV": -2.0}, "Pb 6s": {"electrons_per_atom": 1.8, "centre_eV": -6.19, "lower_mark_eV": -7.9, "upper_mark_eV": -0.3}, "Pb 6p": {"electrons_per_atom": 0.9, "centre_eV": -3.27, "lower_mark_eV": -5.7, "upper_mark_eV": -1.9}, "O 2p": {"electrons_per_atom": 4.9, "centre_eV": -2.97, "lower_mark_eV": -6.3, "upper_mark_eV": -1.1}}, "shares_within_0.3_eV_of_the_valence_band_top_percent": {"O 2p": 71, "Pb 6s": 21, "Tl 6p": 2, "Pb 6p": 1, "Tl 6s": 1, "the rest": 4}, "shares_within_0.3_eV_of_the_conduction_band_bottom_percent": {"O 2p": 43, "Tl 6s": 27, "Pb 6p": 12, "Pb 6s": 4, "Tl 6p": 4, "the rest": 10}, "shares_of_the_highest_filled_state_percent": {"O 2p": 74, "Pb 6s": 21, "Tl 6p": 1, "Tl 6s": 1, "the rest": 4}, "shares_of_the_lowest_empty_state_percent": {"O 2p": 46, "Tl 6s": 28, "Pb 6p": 9, "Pb 6s": 6, "Tl 6p": 2, "the rest": 10}}, "structure": {"origin_choice": 2, "cell": {"a": 9.766}, "sites": [["Tl", "16c", 0, 0, 0], ["Pb", "8b", 0.375, 0.375, 0.375], ["O", "32e", 0.2346, 0.2346, 0.2346]], "relaxed_in": "r²SCAN", "starting_structure": "a calculated one, made by putting other elements into a structure from the Materials Project or the Crystallography Open Database and relaxing it with the learned potential PET-OMat"}, "ground_state": {"method": "r²SCAN", "program": "our DFT code", "energy_above_hull_meV_per_atom": 29, "magnetic_order": "none"}, "run_times": {"this_property": ["Our DFT code, r²SCAN single point with density of states (14 atoms, 5×5×5 k-mesh, 10×10×10 k-mesh for the density of states): 14 s on 16 vCPUs (Intel Xeon)."]}}